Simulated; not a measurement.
{"material": "amorphous In₄₈Zn₂₆Zr₂₆ oxide", "nominal_atomic_percent": {"In": 19.2, "O": 60.0, "Zn": 10.4, "Zr": 10.4}, "how_its_cells_were_made": "The learned potential PET-MAD-S 1.6 cooled 6 melts of about 102 atoms (starting temperature 3500 to 4300 K) at 78 to 95 K/ps, with its pressure corrected to DFT's, to 45% of their starting temperature, and then to 300 K in a few ps. VASP, in r²SCAN+rVV10 without spin, then relaxed each glass's atoms and volume at 0 K. Springs kept the hot anions from pairing. So fast a quench leaves more disorder than a real glass has, and the composition may really crystallise or unmix.", "cell": "Number 2 of 6. One cell's values scatter about the glass's.", "atoms_in_the_cell": {"In": 20, "O": 60, "Zn": 10, "Zr": 10}, "structure": {"method": "A learned potential's quench, last relaxed in r²SCAN+rVV10 by our DFT code.", "cubic_cell_side_angstrom": 10.863, "positions_angstrom": {"In": [[9.7, 8.27, 6.32], [10.69, 10.17, 8.78], [4.37, 5.85, 4.66], [5.74, 10.16, 7.53], [7.8, 2.1, 7.42], [3.96, 2.84, 2.14], [4.64, 3.58, 7.36], [9.03, 7.17, 3.21], [4.47, 1.07, 9.98], [9.28, 2.38, 2.13], [4.87, 6.77, 8.08], [10.68, 1.43, 6.29], [6.25, 2.48, 4.72], [9.16, 10.14, 1.15], [1.42, 0.53, 1.04], [10.1, 2.62, 9.84], [8.12, 10.6, 4.51], [3.62, 5.76, 0.56], [6.71, 4.34, 10.29], [2.42, 3.25, 5.11]], "O": [[2.05, 7.99, 10.2], [3.02, 7.56, 4.63], [10.04, 10.67, 5.26], [8.94, 9.32, 7.98], [10.64, 0.6, 2.34], [9.38, 3.22, 6.4], [6.62, 3.6, 6.45], [2.65, 1.93, 3.56], [9.71, 1.19, 8.22], [7.74, 3.91, 1.47], [1.36, 0.0, 7.46], [7.86, 6.06, 10.14], [8.37, 8.46, 4.75], [9.01, 1.2, 0.31], [2.18, 4.93, 3.85], [10.39, 7.32, 9.86], [1.2, 1.77, 10.04], [7.52, 10.33, 2.52], [1.34, 2.67, 6.72], [4.79, 9.05, 1.12], [3.45, 1.04, 0.99], [4.56, 9.78, 3.53], [7.86, 8.98, 10.73], [4.7, 6.52, 2.59], [8.72, 6.48, 7.24], [8.0, 3.04, 9.34], [6.89, 0.54, 6.0], [0.63, 8.28, 5.19], [8.16, 2.01, 3.93], [4.07, 10.06, 6.3], [10.18, 8.75, 2.38], [7.82, 5.24, 4.19], [2.1, 6.78, 1.78], [5.46, 4.87, 8.71], [4.13, 10.16, 9.04], [7.33, 6.94, 2.02], [2.48, 5.35, 9.67], [0.6, 8.47, 7.72], [4.28, 2.08, 5.85], [10.5, 3.61, 0.85], [1.94, 9.4, 1.93], [10.65, 3.39, 3.5], [6.3, 1.02, 8.6], [5.19, 4.06, 3.7], [0.66, 5.83, 6.89], [10.64, 4.58, 9.17], [4.9, 7.05, 10.31], [10.6, 6.0, 4.0], [5.17, 4.3, 0.91], [5.63, 6.52, 6.12], [0.12, 9.96, 10.8], [3.36, 4.8, 6.21], [6.39, 8.29, 8.24], [2.41, 4.0, 1.24], [5.22, 1.36, 3.26], [2.0, 10.4, 4.76], [3.57, 2.59, 8.91], [10.39, 6.25, 1.45], [2.95, 7.5, 7.56], [6.0, 1.19, 0.51]], "Zn": [[2.06, 3.55, 10.14], [9.9, 4.83, 7.41], [9.15, 3.87, 4.59], [0.37, 10.01, 3.7], [6.37, 7.82, 0.6], [2.12, 1.58, 8.16], [9.67, 5.46, 10.67], [3.8, 8.73, 10.21], [7.32, 5.68, 6.11], [7.46, 1.21, 10.15]], "Zr": [[0.65, 7.97, 0.82], [1.24, 6.68, 8.72], [0.69, 4.76, 2.3], [1.33, 6.36, 5.12], [2.19, 9.17, 6.49], [8.19, 7.78, 9.09], [6.57, 5.15, 2.49], [3.76, 0.43, 4.65], [3.46, 8.26, 2.71], [5.65, 10.7, 1.96]]}}, "density": {"method": "The volume that VASP's r²SCAN+rVV10 gave after the learned potential's quench.", "known_error": "It was 4% from the measured density (root mean square) in 45 oxide glasses and dense films.", "g_per_cm3": 6.25}, "thermal_conductivity": {"method": "Calculated by the harmonic theory of Allen and Feldman, in r²SCAN+rVV10 without spin, by our plane-wave PAW DFT code. That relaxed the cell's atoms again at its volume, to 0.003 eV/Å, and found its force constants by perturbation theory, at 500 eV and Γ. They were interpolated to 4×4×4 wavevectors, with the long-ranged forces of the Born charges. A mode's diffusivity sums its couplings to the others by the heat flux, and we gave that sum's delta function a Gaussian's standard deviation of 1 meV, which is four spacings of the lower half of the modes. The modes have Bose–Einstein statistics, and the structure is frozen at every temperature. Anharmonicity, the long free paths of sound waves, any electrons' heat and a film's interfaces are left out.", "known_error": "It usually reads low, and it failed its check on films. For about 55 bulk oxide glasses at room temperature, it gave a median 0.8 of the measured value, and 0.65 to 1.1 for eight in ten. About a quarter of those were measured as diffusivities, which we multiplied by our own heat capacities. For 19 oxide and nitride films the median was 0.8 too, but that range was 0.5 to 1.6, and it predicted the changes between one laboratory's films no better than assuming none. In–Zn and In–Ga–Zn oxides read 0.45 to 0.75, and no oxide of Hf or Zr could be checked. Other temperatures are nearly unchecked, and the cold values can be much lower still, as Si₃N₄'s was at 100 K.", "at_300_k_w_per_m_k": 0.859, "along_x_y_and_z_at_300_k_w_per_m_k": [0.839, 0.844, 0.893], "by_temperature_w_per_m_k": {"100 K": 0.467, "150 K": 0.623, "200 K": 0.732, "250 K": 0.807, "300 K": 0.859, "400 K": 0.921, "500 K": 0.954, "600 K": 0.974}}, "dielectric_response": {"method": "Perturbation theory in r²SCAN+rVV10 by our DFT code, on a shifted 2×2×2 mesh, with the ions' part from the harmonic modes at Γ. One soft mode can dominate that part in a cell.", "known_error": "These weren't themselves checked against measurements. In 356 oxide cells both constants were a median 2% above those of a method in VASP, whose static constant erred by about 25% against measured oxides. That one was 1.6 to 1.8 times too high for five of nine films with much La or Zr, and only 0.4 to 0.6 of the four highest measured constants, those of Nb₂O₅, SrTa₂O₆, LaLuO₃ and a bismuth borate.", "electronic_dielectric_constant": 4.45, "static_dielectric_constant": 17.0, "mean_born_charges_e": {"In": 3.31, "O": -2.29, "Zn": 2.18, "Zr": 4.94}}, "run_times": ["r²SCAN+rVV10 relaxation, perturbation theory with a field and Allen–Feldman sums in our DFT code (100 atoms): 620 s on 16 vCPUs (AMD EPYC)."]}